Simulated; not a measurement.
{"formula": "Bi12TiO20", "space_group": "I23", "property": "relaxed structure and ground state", "method": {"name": "vdW-DF-cx", "program": "VASP 6.6.1", "in_general": "The crystal is relaxed with density functional theory in VASP, a plane-wave PAW code, using vdW-DF-cx, a nonlocal van der Waals functional, with spin. DFT starts from a learned potential's guess (PET-MAD or PET-OMat) where that lies near the starting structure, and from the starting structure too where the guess goes far. A few collinear magnetic orders are tried wherever a moment survives, and the relaxation keeps the starting symmetry unless such an order lowers it. All this is at 0 K, for perfectly ordered crystals, without zero-point energy, spin–orbit coupling or a Hubbard U. VASP gives the energies, forces and stresses, and our own optimiser moves the atoms and the cell, with the stress corrected for the finite cutoff.", "caveats": ["Spin–orbit coupling, which is left out, may narrow this gap. In our tests on 266 insulators with bismuth, pooled over methods from PBE and r²SCAN to hybrids and G₀W₀, it took 0.45 eV off the gap in the median, and up to 1.7."]}, "values": {"volume_Å3_per_atom": 15.77, "density_g_per_cm3": 9.18, "formation_energy_eV_per_atom": -1.466, "band_gap_eV": 2.27, "least_direct_gap_eV": 2.68, "magnetic_order": "none"}, "structure": {"cell": {"a": 10.134}, "sites": [["Bi", "24f", 0.0136, 0.1758, 0.3196], ["Ti", "2a", 0, 0, 0], ["O", "8c", 0.1943, 0.1943, 0.1943], ["O", "8c", 0.3959, 0.3959, 0.3959], ["O", "24f", 0.0117, 0.3676, 0.7557]], "relaxed_in": "vdW-DF-cx", "starting_structure": "a calculated one from the Materials Project", "before_relaxation": {"space_group": "I23", "cell": {"a": 10.18}, "sites": [["Bi", "24f", 0.0148, 0.1766, 0.3195], ["Ti", "2a", 0, 0, 0], ["O", "8c", 0.1941, 0.1941, 0.1941], ["O", "8c", 0.3961, 0.3961, 0.3961], ["O", "24f", 0.0114, 0.3679, 0.7515]]}}, "notes_on_the_results": {"notes": ["Relaxed Bi₁₂TiO₂₀: space group I23, 33 atoms in the primitive cell, 15.77 Å³ per atom, 9.18 g/cm³", "Neighbours: Bi has 5 O (3 at 2.10 to 2.24 and 2 at 2.58 to 2.59 Å) [2 more O at 3.05 to 3.14 Å]. Ti has 4 O at 1.83 Å [TiO₄ tetrahedron]. O1 has 3 Bi at 2.24 Å. O2 has 1 Ti at 1.83 Å and 3 Bi at 2.59 Å. O3 has 3 Bi (1 at 2.10, 1 at 2.24 and 1 at 2.58 Å, the nearest two 117° apart). The shortest Bi–Bi distance is 3.57 Å and Bi–Ti 3.70 Å.", "Formation energy: −1.466 eV per atom, from rhombohedral Bi (space group R-3m), ω-Ti (space group P6/mmm; vdW-DF-cx puts this form 14 meV per atom lower than hcp Ti) and O₂ molecules.", "Magnetism: no moments survive from a start with parallel spins.", "Band gap (vdW-DF-cx): 2.27 eV, indirect, from Γ to H. The least direct gap is 2.68 eV, at a point near k = (0.61, 0.07, 0). Spin–orbit coupling, which is left out, may narrow this gap. In our tests on 266 insulators with bismuth, pooled over methods from PBE and r²SCAN to hybrids and G₀W₀, it took 0.45 eV off the gap in the median, and up to 1.7. Here k is in the reciprocal axes of the conventional cell."]}, "run_times": {"this_calculation": ["The learned potential PET-MAD, first guess at the structure, which DFT may not use (33 atoms): 13 s on 4 vCPUs (AMD EPYC).", "VASP, vdW-DF-cx single point (33 atoms, 2×2×2 k-mesh, spin-polarised, light settings): 88 s on 32 vCPUs (AMD EPYC).", "The learned potential PET-OMat, finite-difference Hessian to precondition DFT's relaxation, 2 runs (33 atoms): 6 s each on 4 vCPUs (AMD EPYC).", "VASP, vdW-DF-cx relaxation, 2 runs (33 atoms): 5.8 min (2×2×2 k-mesh, 4 steps) and 7.5 min (4×4×4 k-mesh, 3 steps) on 32 vCPUs (Intel Xeon).", "VASP, vdW-DF-cx single point with band energies (33 atoms, 3×3×3 k-mesh, bands at 90 k-points): 20 min on 32 vCPUs (AMD EPYC).", "Together these used 19 vCPU-hours."]}}